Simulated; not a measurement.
{"material": "amorphous SiO₂/largely crystalline HfO₂ with an oxide layer of 75% Lu and 25% Ba", "family": "dipole layers between amorphous silica and largely crystalline hafnia", "design": {"dopant": "Lu", "codopant": "Ba", "share": 25}, "added_cations_1e14_per_cm2": {"Ba": 1.81, "Lu": 5.44}, "method": "Learned potentials made this structure. NEP89 quenched the two films, and PET-MAD relaxed them, and then, with every mass set to 25 u, melted the middle of the stack at 5000 K, held it at 3200 K for 4.5 ps, cooled it to 1400 K in 9 ps and then to 100 K, and relaxed it. r²SCAN at 500 eV (PAW, Γ point, dipole correction) then relaxed it for up to 12 steps, towards 0.12 eV/Å. Atoms tagged 0 stayed where the potentials put them, and those tagged 2 moved as one body. The undoped stacks' and crystalline oxides' values were calculated beforehand in the DFT code, with the same PAW files. A threshold shift is the vacuum step of a blank, which is the same stack with a layer of HfO₂, less this stack's.", "check_against_measurements": "This method missed its check: for six elements, differences between mean shifts were 0.32 V off, where 0.25 was allowed and predicting no change gives 0.44. That supports a large change's direction, and not its size. The other quantities are unchecked. No measured shift was compared for Ba. No measured shift was compared for Lu.", "limits": "There is no silicon channel, gate metal or fixed charge, and the layer was put at the interface by hand. The potentials have no explicit long-range electrostatics. PET-MAD's energies favour large dipoles more than r²SCAN's do, so it probably exaggerates differences between layers. The slab's free faces can set its gap. The melt's height is fixed by an assumed volume for each oxide, which the added thickness mostly repeats.", "note": "This is one small glass. Its step scatters from glass to glass by 0.6 to 1.2 V, depending on the layer, so only the mean of many is a prediction. A state's shares are as the DFT code divides it among the atoms, and another division would give other shares.", "zero_of_the_shifts": "The blank only adds HfO₂ to HfO₂, which should shift nothing, yet its vacuum step lies 0.26 ± 0.05 V from that of the stack with no layer, for an unknown cause. So the zero of these shifts is unsure by about that much, and those from the blank were mostly more negative than the measured ones.", "threshold_shift_of_all_cells_V": {"mean": -0.548, "standard_error": 0.073, "cells": 128, "mean_from_the_stack_with_no_layer": -0.284}, "r2SCAN": {"vacuum_step_hafnia_less_silica_eV": -0.051, "slab_gap_eV": 4.148, "highest_filled_state_shares": {"O": 0.96, "Si": 0.0, "Hf": 0.04, "Lu": 0.0, "Ba": 0.0}, "lowest_empty_state_shares": {"O": 0.44, "Si": 0.02, "Hf": 0.52, "Lu": 0.02, "Ba": 0.0}, "threshold_shift_V": -1.537, "largest_force_left_eV_per_angstrom": 0.051, "dopants": {"Ba": {"effective_coordination_number": 4.66, "oxygen_bond_angstrom": 2.634, "share_of_its_oxygens_on_Si": 0.78, "share_of_its_oxygens_on_Hf": 0.33}, "Lu": {"effective_coordination_number": 5.07, "oxygen_bond_angstrom": 2.21, "share_of_its_oxygens_on_Si": 0.32, "share_of_its_oxygens_on_Hf": 0.68}}, "Si_O_Si_bridges": 41, "oxygens_on_one_Si": 14, "O_O_bonds": 0}, "structure_from_the_learned_potentials": {"cell_angstrom": [10.5, 10.5, 29.0], "elements": "O Si O O Si O O O O O O O Si Si O O Si Si O O Si O O O O O O Si Si O Si Si O Si Si Si O Si O O O Si Si O O O O O Si Si O O Si Si O O O O O O Si O O O O Si O O O O Si O O O O Hf O O Hf O O O O O O O Hf O O O O O O Hf O O O O Hf O O O Hf Hf O O Hf Hf O O O O O O O O Hf O Hf O Hf Hf O Hf O Hf O Hf O Hf Hf O Hf O O Hf O Hf Hf O O Hf O Hf Lu O O O Ba Lu Lu O O O Lu O Ba O Lu O O Lu O", "tags": "1110101000100111000001001001111110110001010111110001001000010100101100101222221122111122212121221122121111222111111212221222212121112121222112111111111111111111111", "positions_angstrom": [[4.916, 5.007, 10.132], [9.441, 0.09, 16.769], [7.655, 1.953, 12.444], [10.174, 3.996, 5.262], [3.446, 0.479, 13.826], [6.128, 1.006, 5.74], [5.506, 1.359, 10.151], [4.032, 7.667, 8.363], [0.287, 7.834, 7.578], [8.171, 8.088, 7.927], [1.988, 1.007, 13.5], [9.475, 1.37, 5.653], [5.433, 10.312, 6.634], [3.53, 4.2, 9.618], [9.707, 8.614, 9.957], [4.651, 4.644, 13.039], [9.619, 8.668, 8.327], [2.504, 10.096, 6.895], [2.319, 4.42, 5.64], [2.261, 8.677, 6.093], [0.765, 8.012, 6.033], [6.8, 6.945, 9.956], [1.303, 0.606, 6.522], [10.314, 9.224, 5.422], [8.418, 8.052, 12.411], [5.412, 8.695, 6.316], [7.575, 3.194, 5.564], [1.528, 7.278, 11.659], [4.138, 6.139, 13.062], [3.264, 2.722, 10.067], [6.008, 5.908, 10.94], [7.857, 0.749, 11.444], [10.282, 4.128, 9.82], [4.936, 7.294, 7.059], [5.134, 0.13, 11.13], [0.878, 4.566, 10.958], [6.409, 2.52, 7.866], [6.594, 1.3, 8.927], [6.242, 6.45, 7.506], [2.267, 5.076, 10.263], [8.523, 5.543, 8.486], [9.558, 8.857, 11.587], [10.264, 0.127, 6.306], [7.952, 1.11, 9.818], [0.82, 3.444, 12.061], [2.646, 6.685, 12.662], [7.195, 5.136, 11.734], [6.61, 10.114, 11.694], [9.132, 2.937, 5.97], [0.816, 5.0, 5.894], [6.099, 10.469, 8.117], [2.223, 7.902, 10.321], [6.217, 2.586, 6.241], [9.75, 4.507, 8.359], [0.362, 6.073, 11.551], [9.269, 3.171, 7.574], [0.504, 5.069, 7.492], [4.152, 6.164, 6.182], [0.719, 6.55, 5.33], [4.327, 9.453, 10.36], [3.755, 4.588, 6.413], [4.332, 1.342, 14.889], [2.544, 9.824, 8.488], [3.454, 4.271, 7.977], [0.554, 8.497, 12.182], [7.463, 6.754, 8.499], [4.238, 0.61, 12.353], [9.277, 10.468, 11.768], [3.888, 0.28, 6.493], [4.923, 3.544, 5.914], [3.301, 8.665, 9.39], [9.679, 10.195, 7.769], [6.42, 5.474, 19.497], [2.781, 2.466, 21.718], [0.055, 2.458, 21.913], [4.185, 7.707, 22.208], [2.813, 0.709, 23.669], [8.065, 0.709, 23.67], [9.762, 2.56, 19.094], [9.735, 9.308, 17.832], [0.049, 5.954, 21.917], [8.059, 4.208, 23.684], [1.51, 8.213, 19.396], [3.552, 4.28, 15.817], [7.022, 8.388, 18.625], [2.418, 5.55, 18.485], [9.432, 4.204, 22.209], [2.809, 4.206, 23.679], [0.374, 0.703, 23.728], [0.379, 3.979, 16.2], [2.772, 5.952, 21.721], [6.233, 3.702, 15.353], [8.022, 5.952, 21.723], [4.396, 5.904, 19.046], [8.031, 2.468, 21.723], [0.055, 9.452, 21.91], [5.863, 8.856, 15.608], [5.279, 4.321, 17.629], [1.522, 2.457, 23.301], [8.062, 7.705, 23.674], [9.787, 6.682, 14.946], [5.62, 7.712, 23.738], [0.024, 7.926, 16.297], [2.068, 4.1, 17.128], [9.69, 4.405, 20.081], [4.213, 3.892, 19.968], [4.185, 4.208, 22.208], [6.774, 2.46, 23.305], [5.301, 9.457, 21.917], [8.094, 3.321, 18.272], [4.122, 0.66, 20.071], [4.171, 7.66, 20.025], [4.592, 6.78, 17.21], [1.913, 7.725, 16.218], [9.873, 6.466, 17.756], [0.37, 7.706, 23.733], [4.745, 2.636, 16.311], [5.625, 0.708, 23.731], [9.437, 7.703, 22.206], [5.618, 4.208, 23.737], [3.185, 9.388, 19.489], [4.191, 0.71, 22.205], [2.81, 7.705, 23.676], [6.769, 5.957, 23.309], [5.306, 2.461, 21.916], [2.795, 2.142, 19.585], [5.298, 5.96, 21.922], [5.71, 5.618, 15.9], [2.779, 9.456, 21.72], [10.492, 9.509, 19.664], [3.802, 8.346, 15.966], [3.112, 2.381, 17.587], [1.521, 9.453, 23.301], [9.493, 0.785, 20.056], [8.031, 9.456, 21.721], [6.277, 3.367, 19.021], [0.367, 4.204, 23.735], [9.442, 0.704, 22.203], [6.772, 9.457, 23.303], [7.019, 6.294, 14.309], [3.986, 9.522, 17.632], [1.518, 5.952, 23.305], [9.52, 7.657, 20.087], [7.894, 6.742, 18.883], [6.389, 8.164, 13.684], [1.182, 3.221, 18.979], [7.356, 6.023, 17.004], [5.762, 1.738, 17.892], [10.373, 2.106, 14.212], [9.02, 4.982, 16.099], [8.916, 5.995, 13.068], [5.218, 6.953, 12.021], [10.205, 9.84, 15.523], [3.509, 9.43, 14.288], [6.261, 9.938, 17.43], [8.691, 4.166, 14.091], [1.659, 1.214, 10.922], [4.486, 6.85, 14.51], [6.685, 3.681, 13.257], [10.096, 1.447, 17.346], [1.634, 0.347, 19.472], [0.604, 6.06, 19.648], [7.895, 0.272, 16.485]]}, "structure_after_r2SCAN": {"cell_angstrom": [10.5, 10.5, 29.0], "elements": "O Si O O Si O O O O O O O Si Si O O Si Si O O Si O O O O O O Si Si O Si Si O Si Si Si O Si O O O Si Si O O O O O Si Si O O Si Si O O O O O O Si O O O O Si O O O O Si O O O O Hf O O Hf O O O O O O O Hf O O O O O O Hf O O O O Hf O O O Hf Hf O O Hf Hf O O O O O O O O Hf O Hf O Hf Hf O Hf O Hf O Hf O Hf Hf O Hf O O Hf O Hf Hf O O Hf O Hf Lu O O O Ba Lu Lu O O O Lu O Ba O Lu O O Lu O", "tags": "1110101000100111000001001001111110110001010111110001001000010100101100101222221122111122212121221122121111222111111212221222212121112121222112111111111111111111111", "positions_angstrom": [[4.931, 4.999, 10.045], [9.413, 0.117, 16.497], [7.667, 1.94, 12.387], [10.174, 3.996, 5.262], [3.57, 0.527, 13.76], [6.128, 1.006, 5.74], [5.504, 1.399, 10.117], [4.032, 7.667, 8.363], [0.287, 7.834, 7.578], [8.171, 8.088, 7.927], [2.082, 1.038, 13.572], [9.475, 1.37, 5.653], [5.433, 10.312, 6.634], [3.539, 4.197, 9.606], [9.744, 8.611, 9.943], [4.645, 4.638, 12.907], [9.619, 8.668, 8.327], [2.504, 10.096, 6.895], [2.319, 4.42, 5.64], [2.261, 8.677, 6.093], [0.765, 8.012, 6.033], [6.79, 6.975, 9.936], [1.303, 0.606, 6.522], [10.314, 9.224, 5.422], [8.415, 8.086, 12.325], [5.412, 8.695, 6.316], [7.575, 3.194, 5.564], [1.518, 7.284, 11.627], [4.122, 6.127, 12.97], [3.271, 2.719, 10.051], [5.99, 5.903, 10.88], [7.876, 0.732, 11.405], [10.29, 4.118, 9.81], [4.936, 7.294, 7.059], [5.137, 0.165, 11.079], [0.898, 4.577, 10.923], [6.409, 2.52, 7.866], [6.594, 1.3, 8.927], [6.242, 6.45, 7.506], [2.279, 5.084, 10.223], [8.523, 5.543, 8.486], [9.584, 8.875, 11.561], [10.264, 0.127, 6.306], [7.959, 1.092, 9.784], [0.879, 3.462, 12.03], [2.617, 6.661, 12.619], [7.185, 5.107, 11.622], [6.605, 10.124, 11.64], [9.132, 2.937, 5.97], [0.816, 5.0, 5.894], [6.099, 10.469, 8.117], [2.224, 7.905, 10.3], [6.217, 2.586, 6.241], [9.75, 4.507, 8.359], [0.359, 6.089, 11.475], [9.269, 3.171, 7.574], [0.504, 5.069, 7.492], [4.152, 6.164, 6.182], [0.719, 6.55, 5.33], [4.327, 9.468, 10.35], [3.755, 4.588, 6.413], [4.53, 1.364, 14.773], [2.544, 9.824, 8.488], [3.454, 4.271, 7.977], [0.571, 8.515, 12.168], [7.463, 6.754, 8.499], [4.243, 0.745, 12.248], [9.308, 10.485, 11.724], [3.888, 0.28, 6.493], [4.923, 3.544, 5.914], [3.304, 8.67, 9.385], [9.679, 10.195, 7.769], [6.474, 5.572, 19.292], [2.815, 2.591, 21.439], [0.09, 2.582, 21.634], [4.22, 7.832, 21.929], [2.848, 0.834, 23.39], [8.099, 0.834, 23.39], [9.826, 2.668, 18.769], [9.73, 9.374, 17.578], [0.083, 6.079, 21.638], [8.093, 4.333, 23.404], [1.523, 8.331, 19.112], [3.631, 4.37, 15.618], [7.038, 8.499, 18.456], [2.462, 5.645, 18.258], [9.466, 4.329, 21.929], [2.843, 4.331, 23.399], [0.409, 0.828, 23.448], [0.409, 4.047, 16.034], [2.807, 6.077, 21.442], [6.318, 3.807, 15.237], [8.057, 6.077, 21.444], [4.426, 5.993, 18.858], [8.066, 2.593, 21.443], [0.09, 9.577, 21.63], [5.916, 8.826, 15.51], [5.328, 4.423, 17.46], [1.557, 2.582, 23.021], [8.096, 7.83, 23.394], [9.779, 6.67, 14.782], [5.655, 7.837, 23.459], [0.009, 7.953, 16.063], [2.128, 4.198, 16.899], [9.721, 4.499, 19.796], [4.256, 3.998, 19.731], [4.219, 4.333, 21.928], [6.808, 2.585, 23.026], [5.336, 9.582, 21.637], [8.172, 3.496, 17.923], [4.159, 0.76, 19.802], [4.196, 7.788, 19.768], [4.601, 6.87, 17.039], [1.909, 7.823, 15.953], [9.909, 6.539, 17.548], [0.405, 7.83, 23.454], [4.825, 2.735, 16.164], [5.659, 0.833, 23.451], [9.471, 7.828, 21.926], [5.652, 4.333, 23.458], [3.191, 9.495, 19.244], [4.225, 0.835, 21.925], [2.844, 7.83, 23.396], [6.803, 6.082, 23.029], [5.34, 2.586, 21.636], [2.845, 2.235, 19.334], [5.333, 6.085, 21.643], [5.75, 5.725, 15.744], [2.814, 9.581, 21.441], [10.511, 9.637, 19.393], [3.816, 8.384, 15.808], [3.158, 2.473, 17.344], [1.556, 9.578, 23.021], [9.529, 0.927, 19.76], [8.066, 9.58, 21.442], [6.387, 3.505, 18.832], [0.402, 4.329, 23.455], [9.476, 0.83, 21.924], [6.806, 9.582, 23.023], [7.002, 6.354, 14.125], [3.987, 9.636, 17.391], [1.552, 6.077, 23.025], [9.557, 7.786, 19.828], [7.931, 6.861, 18.691], [6.344, 8.248, 13.552], [1.229, 3.303, 18.717], [7.387, 6.172, 16.823], [5.841, 1.863, 17.747], [10.395, 2.149, 14.148], [8.984, 4.949, 16.004], [8.878, 6.007, 12.963], [5.169, 6.948, 11.91], [10.126, 9.842, 15.238], [3.739, 9.444, 14.056], [6.254, 10.031, 17.264], [8.684, 4.174, 13.962], [1.71, 1.212, 10.99], [4.477, 6.87, 14.385], [6.686, 3.666, 13.157], [10.108, 1.482, 17.032], [1.658, 0.467, 19.209], [0.646, 6.177, 19.388], [7.868, 0.352, 16.245]]}, "run_times": ["melt and quench of 2 cells with the learned potential PET-MAD, 64 runs (163 atoms): 1,997 to 6,034 s each on 4 vCPUs (AMD EPYC, Intel Xeon).", "r²SCAN relaxation, 128 runs (163 atoms): 150 to 2,032 s each on 16 vCPUs (AMD EPYC, Intel Xeon).", "HSE06 single point, 4 runs (163 atoms): 460 to 1,134 s each on 16 vCPUs (AMD EPYC, Intel Xeon)."]}